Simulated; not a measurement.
{"formula": "K2MgNiF6", "space_group": "P4/mmm", "property": "relaxed structure and formation energy", "method": {"name": "r²SCAN+U (U = 2.4 eV on Ni)", "program": "dft", "known_error": "On oxides and halides with a U in our tests, it missed measured formation enthalpies by 0.03 eV per atom and volumes by 1% on average. Its competing phases and elements may have used any of our builds. Put on one zero, their energies agreed within 0.13 meV per atom in nine of ten, but about one magnetic run in fifty ended in another state."}, "notes": ["A learned potential took the relaxation's first steps, and DFT finished it. No distortion of lower symmetry was looked for, except any that an order of spins or orbitals brings, so the crystal may be unstable against one.", "The hull is built from a list of measured and predicted phases of these elements, in the same method. Most of those were relaxed by a learned potential and then loosely by DFT, which in a few left the potential's cell as it was.", "The energies of the metals with a U, and of O₂, F₂ and Cl₂, each have a shift that is fitted to measured formation enthalpies.", "In our tests on fluorides of Cr and Co, the method favoured the metal's higher valence by about 0.2 eV per metal atom, which bears on the energy above the hull.", "A label such as F1 counts that element's sites, in the structure's order.", "The formation energy is relative to bcc K, hcp Mg, Ni's fitted energy and F₂'s fitted energy.", "Our list of phases has no other structure of this formula, so none was compared.", "Its gap is called direct or indirect in the zone of the magnetic cell, which is twice as large as the crystal's primitive cell and folds its bands.", "In our tests on five chlorides and bromides, the gap in r²SCAN with a U was up to 1.5 eV too narrow. We have tested no fluoride, whose gap may be several eV too narrow.", "r²SCAN+U can choose the wrong magnetic order, or give one to a crystal that really has none."], "values": {"formation_energy_eV_per_atom": -3.132, "energy_above_hull_meV_per_atom": 1, "band_gap_eV": 5.27, "gap_is_direct": true, "least_direct_gap_eV": 5.27, "density_g_per_cm3": 3.57, "volume_Å3_per_atom": 12.79, "magnetic_order": "antiferromagnetic", "kind_of_order_is_decided_in_this_method": true, "net_moment_μB_per_formula_unit": 0.0, "dimensions_of_bonding": 3, "is_polar": false, "nearest_neighbours_Å": {"Mg–F": 1.98, "Ni–F": 2.0, "K–F": 2.81}, "neighbours": {"K": "12 F (4 at 2.81, 4 at 2.83 and 4 at 2.84 Å) [KF₁₂ cuboctahedron]", "Mg": "6 F (2 at 1.98 and 4 at 2.00 Å) [MgF₆ octahedron]", "Ni": "6 F (4 at 2.00 and 2 at 2.01 Å) [NiF₆ octahedron]", "F1": "2 Ni at 2.00 Å (180° apart) and 4 K at 2.81 Å", "F2": "2 Mg at 2.00 Å (180° apart) and 4 K at 2.84 Å", "F3": "1 Mg at 1.98 Å, 1 Ni at 2.01 Å and 4 K at 2.83 Å"}, "shortest_distances_of_other_pairs_Å": {"K–Ni": 3.45, "K–Mg": 3.47, "K–K": 3.96, "Mg–Ni": 3.99}, "lowest_mixture_of_other_formulas": [{"formula": "KMgF3", "space_group": "Pm-3m", "share_of_atoms": 0.5, "formation_energy_eV_per_atom": -3.59, "structure_is_from": "the Materials Project"}, {"formula": "KNiF3", "space_group": "Pm-3m", "share_of_atoms": 0.5, "formation_energy_eV_per_atom": -2.675, "structure_is_from": "the Materials Project"}], "energy_above_that_mixture_meV_per_atom": 1}, "structure": {"cell": {"a": 4.001, "c": 7.988}, "sites": [["K", "2g", 0, 0, 0.2521], ["Mg", "1c", 0.5, 0.5, 0], ["Ni", "1d", 0.5, 0.5, 0.5], ["F", "2e", 0, 0.5, 0.5], ["F", "2f", 0, 0.5, 0], ["F", "2h", 0.5, 0.5, 0.2485]], "relaxed_in": "r²SCAN+U (U = 2.4 eV on Ni)", "before_relaxation": {"source": "a calculated one, made by putting other elements into a structure from the Materials Project or the Crystallography Open Database and relaxing it with the learned potential PET-OMat", "space_group": "P4/mmm", "cell": {"a": 4.062, "c": 8.117}, "sites": [["K", "2g", 0, 0, 0.2522], ["Mg", "1c", 0.5, 0.5, 0], ["Ni", "1d", 0.5, 0.5, 0.5], ["F", "2e", 0, 0.5, 0.5], ["F", "2f", 0, 0.5, 0], ["F", "2h", 0.5, 0.5, 0.2493]]}}, "notes_on_the_results": {"notes": ["Through its 6 F, Mg shares corners with 4 Mg (Mg–F–Mg 180°) and 2 Ni. Through its 6 F, Ni shares corners with 2 Mg and 4 Ni (Ni–F–Ni 180°). That count leaves out K.", "Occupations of the d shells' natural orbitals, out of 1 for each spin, with U = 2.4 eV on Ni: Ni, majority 1.00 × 4, 0.99 and minority 1.00 × 3, 0.11, 0.10."]}, "run_times": {"relaxation_and_ground_state": ["r²SCAN+U single point, 11 runs: from 4 s (10 atoms, 75 k-points, light settings) to 26 s (20 atoms, 147 k-points, spin-polarised) on 4 vCPUs, summing to 2.4 min.", "r²SCAN+U relaxation (10 atoms, 64 k-points, spin-polarised, 4 steps): 8 s on 4 vCPUs (AMD EPYC 9R45).", "r²SCAN+U single point with band energies, 2 runs (20 atoms, 147 k-points, spin-polarised): 3 s (bands at 40 k-points) and 3 s (bands at 15 k-points) on one H100 GPU.", "Together these used 10 vCPU-minutes and 6 s of an H100."]}}